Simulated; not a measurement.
{"formula": "Cu2MgSiSe4", "space_group": "I-42m", "property": "spin–orbit splittings at the band edges", "method": {"name": "r²SCAN with spin–orbit coupling", "program": "dft", "known_error": "In our tests on 11 semiconductors with no atom heavier than tellurium, r²SCAN's split-off energies were typically 5% under the measured ones (in Carrier and Wei, arXiv:cond-mat/0403409), while its gaps are usually too narrow, and its spin splittings have had only one test against measurement (Sakano et al., arXiv:1205.3005)."}, "notes": ["The bands, and so the gap, were made self-consistent with spin–orbit coupling, with no atom moved.", "The remaining notes are on the crystal's structure and ground state.", "r²SCAN puts Cu's and Ag's filled d levels too high, so such a compound's gap is typically 0.6 to 1.1 eV too narrow, and can close."], "values": {"r²SCAN_gap_without_the_coupling_eV": 1.24, "r²SCAN_gap_with_the_coupling_eV": 1.21, "valence_top_at": "Γ", "conduction_bottom_at": "Γ", "valence_spin_splitting_meV": 0, "valence_spin_splitting_coefficient_α_eV_Å": 0.06, "conduction_spin_splitting_meV": 0, "conduction_spin_splitting_coefficient_α_eV_Å": "under 0.05"}, "structure": {"cell": {"a": 5.681, "c": 10.869}, "sites": [["Cu", "4d", 0, 0.5, 0.25], ["Mg", "2a", 0, 0, 0], ["Si", "2b", 0, 0, 0.5], ["Se", "8i", 0.228, 0.228, 0.3718]], "relaxed_in": "r²SCAN", "starting_structure": "a calculated one from the Open Quantum Materials Database"}, "ground_state": {"method": "r²SCAN", "program": "dft", "energy_above_hull_meV_per_atom": 15, "magnetic_order": "none"}, "notes_on_the_results": {"notes": ["Without the coupling, the valence edge at Γ has three levels within 223 meV. With it, the second pair of levels there lies 45 meV lower than the first, and the third 267 meV lower. The closest fit to one threefold level has a split-off energy of 92 meV. That doesn't count as a value, since unrelated levels can fit an energy so far under their spread by chance.", "Without the coupling, the conduction edge isn't a threefold level that lies clear of the other bands, so it gets no split-off energy.", "Spins at the valence edge: the band's two branches lie within 1 meV of each other. Near Γ they part by 2αk, with a linear coefficient α of 0.06 eV Å across [0 0 1] and next to nothing along it. The two branches carry next to no spin.", "Spins at the conduction edge: the band's two branches lie within 1 meV of each other. Near Γ they have no splitting that is linear in k, or one with a coefficient under 0.05 eV Å."]}, "run_times": {"this_property": ["r²SCAN+SOC single point with band energies (8 atoms, 75 k-points, with a search for the band edges over many further k-points): 26 s on 16 vCPUs (AMD EPYC)."]}}